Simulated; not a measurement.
{"formula": "Y2Ir3CuGe4", "space_group": "P-4m2", "property": "relaxed structure and formation energy", "method": {"name": "r²SCAN", "program": "dft", "known_error": "On alloys and other crystals with few anions or none in our tests, it missed measured formation enthalpies by 0.05 eV per atom and volumes by 1.5% on average. Its competing phases and elements may have used any of our builds. Put on one zero, their energies agreed within 0.13 meV per atom in nine of ten, but about one magnetic run in fifty ended in another state."}, "notes": ["A learned potential took the relaxation's first steps, and DFT finished it. No distortion of lower symmetry was looked for, except any that an order of spins or orbitals brings, so the crystal may be unstable against one.", "The values with spin–orbit coupling rest on a further run, with no atom moved. All the others leave it out.", "The hull is built from a list of measured and predicted phases of these elements, in the same method. Most of those were relaxed by a learned potential and then loosely by DFT, which in a few left the potential's cell as it was.", "In our tests the cohesive energies of 22 transition metals missed by 0.4 eV per atom on average, and a compound carries its elements' errors in proportion.", "The states at the Fermi level are averaged over about 0.1 eV.", "A label such as Ir1 counts that element's sites, in the structure's order.", "The formation energy is relative to hcp Y (ferromagnetic in r²SCAN, unlike the real metal; the moments lower that metal by about 40 meV per Y atom), fcc Ir, fcc Cu and diamond Ge.", "Our list of phases has no other structure of this formula, so none was compared."], "structure": {"cell": {"a": 4.183, "c": 10.1}, "sites": [["Y", "2g", 0, 0.5, 0.2533], ["Ir", "1a", 0, 0, 0], ["Ir", "2g", 0, 0.5, 0.6293], ["Cu", "1b", 0.5, 0.5, 0], ["Ge", "1c", 0.5, 0.5, 0.5], ["Ge", "1d", 0, 0, 0.5], ["Ge", "2g", 0, 0.5, 0.8679]], "relaxed_in": "r²SCAN", "before_relaxation": {"source": "a calculated one from the Alexandria database", "space_group": "P-4m2", "cell": {"a": 4.225, "c": 10.157}, "sites": [["Y", "2g", 0, 0.5, 0.2546], ["Ir", "1a", 0, 0, 0], ["Ir", "2g", 0, 0.5, 0.6293], ["Cu", "1b", 0.5, 0.5, 0], ["Ge", "1c", 0.5, 0.5, 0.5], ["Ge", "1d", 0, 0, 0.5], ["Ge", "2g", 0, 0.5, 0.8684]]}}, "values": {"formation_energy_eV_per_atom": -0.719, "energy_above_hull_meV_per_atom": 53, "cohesive_energy_eV_per_atom": 5.62, "band_gap_eV": 0.0, "states_at_fermi_level_per_eV_per_atom": 0.42, "unenhanced_sommerfeld_coefficient_mJ_per_K2_per_mol_of_atoms": 0.99, "density_g_per_cm3": 10.41, "volume_Å3_per_atom": 17.68, "magnetic_order": "none", "formation_energy_with_spin_orbit_eV_per_atom": -0.711, "band_gap_with_spin_orbit_eV": 0.0, "states_at_fermi_level_with_spin_orbit_per_eV_per_atom": 0.44, "dimensions_of_bonding": 3, "is_polar": false, "nearest_neighbours_Å": {"Ir–Ge": 2.41, "Cu–Ge": 2.48, "Y–Ir": 3.19}, "neighbours": {"Y": "6 Ir (4 at 3.19 and 2 at 3.30 Å), 8 Ge (4 at 3.20 and 4 at 3.25 Å) and 2 Cu at 3.30 Å [1 more Ge at 3.89 Å]", "Ir1": "4 Ge at 2.48 Å, 4 Cu at 2.96 Å and 4 Y at 3.30 Å", "Ir2": "5 Ge (1 at 2.41 and 4 at 2.47 Å) and 4 Y at 3.19 Å", "Cu": "4 Ge at 2.48 Å, 4 Ir at 2.96 Å and 4 Y at 3.30 Å", "Ge1 and Ge2": "4 Ir at 2.47 Å, 4 Ge at 2.96 Å and 4 Y at 3.25 Å [distorted cuboctahedron]", "Ge3": "3 Ir (1 at 2.41 and 2 at 2.48 Å), 2 Cu at 2.48 Å and 4 Y at 3.20 Å"}, "shortest_distances_of_other_pairs_Å": {"Ir–Ir": 3.95}, "lowest_mixture_of_other_formulas": [{"formula": "Y2Ir3Ge5", "space_group": "Ibam", "share_of_atoms": 0.4, "formation_energy_eV_per_atom": -0.78, "structure_is_from": "the Materials Project"}, {"formula": "Y4Ir7Ge6", "space_group": "Im-3m", "share_of_atoms": 0.34, "formation_energy_eV_per_atom": -0.942, "structure_is_by_analogy": true}, {"formula": "YIrGe2", "space_group": "Immm", "share_of_atoms": 0.16, "formation_energy_eV_per_atom": -0.875, "structure_is_from": "the Materials Project"}, {"formula": "Cu", "share_of_atoms": 0.1}], "energy_above_that_mixture_meV_per_atom": 53}, "notes_on_the_results": {"notes": ["No lower state came from starting with parallel or opposed spins."]}, "run_times": {"relaxation_and_ground_state": ["The learned potential PET-MAD, first guess at the structure, which DFT may not use (10 atoms): 15 s on 4 vCPUs (AMD EPYC).", "r²SCAN single point, 8 runs (10 atoms): from 12 s (200 k-points, light settings) to 32 s (486 k-points) on 4 vCPUs (AMD EPYC), summing to 2.5 min.", "r²SCAN single point, 3 runs (20 atoms, spin-polarised, light settings): from 19 s (100 k-points) to 32 s (128 k-points) on 16 vCPUs (AMD EPYC), summing to 72 s.", "r²SCAN relaxation (10 atoms, 256 k-points, 5 steps): 14 s on 16 vCPUs (AMD EPYC).", "r²SCAN single point with band energies (10 atoms, 256 k-points, bands at 126 k-points): 14 s on 16 vCPUs (AMD EPYC).", "r²SCAN single point with density of states (10 atoms, 147 k-points, 1,176-point k-mesh for the density of states): 30 s on 4 vCPUs (AMD EPYC).", "r²SCAN+SOC single point with density of states (10 atoms, 147 k-points, 1,176-point k-mesh for the density of states): 41 s on 16 vCPUs (AMD EPYC).", "Together these used 51 vCPU-minutes."]}}